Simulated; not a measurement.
{"formula": "CuSn2Sb3", "space_group": "Cc", "property": "relaxed structure and formation energy", "method": {"name": "r²SCAN+rVV10", "program": "dft", "known_error": "On compounds with a large volume per atom in our tests, it missed measured formation enthalpies by 0.06 eV per atom and volumes by 1.7% on average. Its competing phases and elements may have used one too. Put on one zero, their energies agreed within 0.13 meV per atom in nine of ten, but about one magnetic run in fifty ended in another state."}, "notes": ["A learned potential took the relaxation's first steps, and DFT finished it. No distortion of lower symmetry was looked for, except any that an order of spins or orbitals brings, so the crystal may be unstable against one.", "The values with spin–orbit coupling rest on a further run, with no atom moved. All the others leave it out.", "The hull is built from a list of measured and predicted phases of these elements, in the same method. Most of those were relaxed by a learned potential and then loosely by DFT, which in a few left the potential's cell as it was.", "In our tests the cohesive energies of 22 transition metals missed by 0.4 eV per atom on average, and a compound carries its elements' errors in proportion.", "The states at the Fermi level are averaged over about 0.1 eV.", "A label such as Sn1 counts that element's sites, in the structure's order.", "The formation energy is relative to fcc Cu, grey Sn and rhombohedral Sb.", "Our list of phases has no other structure of this formula, so none was compared."], "values": {"formation_energy_eV_per_atom": 0.029, "energy_above_hull_meV_per_atom": 39, "cohesive_energy_eV_per_atom": 3.21, "band_gap_eV": 0.0, "states_at_fermi_level_per_eV_per_atom": 0.05, "unenhanced_sommerfeld_coefficient_mJ_per_K2_per_mol_of_atoms": 0.13, "density_g_per_cm3": 5.9, "volume_Å3_per_atom": 31.24, "magnetic_order": "none", "formation_energy_with_spin_orbit_eV_per_atom": 0.03, "band_gap_with_spin_orbit_eV": 0.0, "states_at_fermi_level_with_spin_orbit_per_eV_per_atom": 0.06, "dimensions_of_bonding": 3, "is_polar": true, "nearest_neighbours_Å": {"Cu–Sb": 2.51, "Sn–Sb": 2.82}, "neighbours": {"Cu": "4 Sb (1 at 2.51, 2 at 2.52 and 1 at 2.54 Å) [tetrahedron, angles 105 to 116°]", "Sn1": "4 Sb (1 at 2.83 and 3 at 2.85 Å) [tetrahedron, angles 103 to 112°]", "Sn2": "4 Sb (1 at 2.82, 1 at 2.85 and 2 at 2.86 Å) [tetrahedron, angles 102 to 118°]", "Sb1": "1 Cu at 2.54 Å and 3 Sn (2 at 2.85 and 1 at 2.86 Å)", "Sb2": "1 Cu at 2.52 Å and 3 Sn (2 at 2.85 and 1 at 2.86 Å)", "Sb3": "2 Cu at 2.51 and 2.52 Å (122° apart) and 2 Sn at 2.82 and 2.83 Å"}, "lowest_mixture_of_other_formulas": [{"formula": "CuSn", "space_group": "P6_3/mmc", "share_of_atoms": 0.333, "formation_energy_eV_per_atom": -0.016, "structure_is_from": "the Materials Project"}, {"formula": "SnSb", "space_group": "C2/m", "share_of_atoms": 0.333, "formation_energy_eV_per_atom": -0.014, "structure_is_by_analogy": true}, {"formula": "Sb", "share_of_atoms": 0.333}], "energy_above_that_mixture_meV_per_atom": 39}, "structure": {"cell": {"a": 7.728, "b": 13.352, "c": 7.716, "beta": 109.68}, "sites": [["Cu", "4a", 0, 0.0805, 0], ["Sn", "4a", 0.0046, 0.2453, 0.5131], ["Sn", "4a", 0.023, 0.4178, 0.0136], ["Sb", "4a", 0.3488, 0.0826, 0.1227], ["Sb", "4a", 0.3939, 0.2642, 0.6215], ["Sb", "4a", 0.4093, 0.4332, 0.1558]], "relaxed_in": "r²SCAN+rVV10", "before_relaxation": {"source": "a calculated one from the Alexandria database", "space_group": "Cc", "cell": {"a": 7.858, "b": 13.599, "c": 7.841, "beta": 109.96}, "sites": [["Cu", "4a", 0, 0.0806, 0], ["Sn", "4a", 0.0067, 0.2451, 0.5145], ["Sn", "4a", 0.0232, 0.418, 0.0145], ["Sb", "4a", 0.3495, 0.083, 0.1224], ["Sb", "4a", 0.396, 0.2642, 0.6223], ["Sb", "4a", 0.4108, 0.4336, 0.1556]]}}, "notes_on_the_results": {"notes": ["The relaxed crystal is itself among the listed phases, one from Alexandria.", "No moments survive from a start with parallel spins.", "It has no gap, as the valence and conduction bands overlap, by at least 0.24 eV.", "With spin–orbit coupling it has no gap, as the valence and conduction bands overlap by at least 0.27 eV. Without it there is none, as they overlap by at least 0.24 eV. The two overlaps come from different k-points, so a change in them needn't all be the coupling's."]}, "run_times": {"relaxation_and_ground_state": ["The learned potential PET-MAD, first guess at the structure, which DFT may not use (12 atoms): 11 s on 4 vCPUs (AMD EPYC).", "r²SCAN+rVV10 single point, 4 runs (12 atoms): from 16 s (100 k-points, light settings) to 51 s (252 k-points) on 4 vCPUs, summing to 2.1 min.", "r²SCAN+rVV10 relaxation (12 atoms, 96 k-points, 5 steps): 38 s on 16 vCPUs (Intel Xeon).", "r²SCAN+rVV10 single point with band energies, 3 runs (12 atoms, 5×5×5 k-mesh): from 41 s (bands at 25 k-points) to 75 s (bands at 185 k-points) on 4 vCPUs, summing to 3.1 min.", "r²SCAN+rVV10 single point with density of states (12 atoms, 63 k-points, 504-point k-mesh for the density of states): 92 s on 4 vCPUs (AMD EPYC).", "r²SCAN+rVV10+SOC single point with density of states (12 atoms, 63 k-points, 504-point k-mesh for the density of states): 20 s on one H100 GPU.", "r²SCAN+rVV10+SOC single point with band energies (12 atoms, 63 k-points, bands at 12 k-points): 31 s on 16 vCPUs (AMD EPYC).", "Together these used 46 vCPU-minutes and 20 s of an H100."]}}